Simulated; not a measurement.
{"formula": "K2ZnF4", "space_group": "I4/mmm", "property": "band gap under pressure", "method": {"name": "r²SCAN, from cells of slightly less and more volume with the shape and atoms relaxed, at 0 K", "program": "dft", "known_error": "In our tests of r²SCAN on nine mostly stiff crystals without moments, the gap's dE/d ln V was on average 1.0 eV from the measured one and its dE/dP 7 meV per GPa, though a soft crystal's error per GPa can be many times that."}, "notes": ["The remaining notes are on the crystal's structure and ground state.", "The gap of a halide in r²SCAN is typically 25 to 35% too narrow, by our tests."], "structure": {"cell": {"a": 4.047, "c": 13.049}, "sites": [["K", "4e", 0, 0, 0.3549], ["Zn", "2a", 0, 0, 0], ["F", "4c", 0, 0.5, 0], ["F", "4e", 0, 0, 0.1548]], "relaxed_in": "r²SCAN", "starting_structure": "a measured one from the Crystallography Open Database"}, "values": {"gap_slope_with_pressure_meV_per_GPa": 20.1, "gap_slope_with_log_volume_eV": -1.06, "least_direct_gap_slope_with_log_volume_eV": -3.7, "hydrostatic_bulk_modulus_GPa": 53.0}, "ground_state": {"method": "r²SCAN", "program": "dft", "energy_above_hull_meV_per_atom": 0, "band_gap_eV": 5.1, "magnetic_order": "none"}, "notes_on_the_results": {"notes": ["With 2% less and more volume (steps of 0.02 in ln V), and the shape and atoms relaxed, the pressure changes by +1.12 and −0.99 GPa, which is a bulk modulus of 53.0 GPa. Each 1% of volume changes a by 0.35% and c by 0.31%.", "The r²SCAN gap changes by +23 meV when squeezed and by −20 meV when stretched, so dE/d ln V is −1.06 eV and dE/dP is 20.1 meV per GPa.", "The least direct gap changes by +75 meV when squeezed and by −73 meV when stretched, so its dE/d ln V is −3.70 eV and its dE/dP is 69.9 meV per GPa."]}, "run_times": {"this_property": ["r²SCAN relaxation in a fixed cell, 5 runs (7 atoms, 400 k-points): from 9 s (1 step) to 16 s (4 steps) on 4 vCPUs (AMD EPYC), summing to 62 s.", "r²SCAN single point with band energies, 3 runs (7 atoms, 100 k-points, bands at 40 k-points): 7 s each on 4 vCPUs (AMD EPYC), summing to 21 s.", "Together these used 5.5 vCPU-minutes."]}}